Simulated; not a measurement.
{"formula": "CsKReF6", "space_group": "P-31c", "property": "band gap", "method": {"name": "HSE06, without phonons or spin–orbit coupling", "program": "dft", "known_error": "In our one test on a magnet of a 4d or 5d metal HSE06's gap was about 2 eV wider than the measured one, and in 44 magnetic insulators of 3d metals it missed by 0.7 eV on average."}, "notes": ["The least direct gap is taken within one spin.", "Excitations within a partly filled d shell can absorb light far below this gap.", "Spin–orbit coupling, which is left out, may change this gap.", "The remaining notes are on the crystal's structure and ground state.", "The magnetic orders were compared without spin–orbit coupling, which is strong on Re, and can change which is lowest.", "r²SCAN can choose the wrong magnetic order, or give one to a crystal that really has none."], "caution": "The crystal's structure or ground state is in some doubt; see the notes after the results.", "structure": {"cell": {"a": 6.388, "c": 11.46}, "sites": [["Cs", "2b", 0, 0, 0], ["K", "2c", "1/3", "2/3", 0.25], ["Re", "2d", "2/3", "1/3", 0.25], ["F", "12i", 0.077, 0.4145, 0.6536]], "relaxed_in": "r²SCAN", "starting_structure": "a calculated one from the Alexandria database"}, "values": {"band_gap_eV": 4.23, "gap_type": "between opposite spins", "valence_top_at": "Γ", "conduction_bottom_at": "Γ", "least_direct_gap_eV": 4.86, "least_direct_gap_at": "Γ", "band_gap_with_spin_orbit_eV": null}, "ground_state": {"method": "r²SCAN", "program": "dft", "energy_above_hull_meV_per_atom": 43, "band_gap_eV": 2.75, "band_gap_with_spin_orbit_eV": 2.34, "magnetic_order": "ferromagnetic", "kind_of_order_is_decided_in_this_method": false}, "notes_on_the_results": {"notes": ["The valence top is in the majority spin, and the conduction bottom in the other.", "HSE06 with spin–orbit coupling isn't set up here for magnets. The change that the coupling makes in r²SCAN would leave a gap of 3.82 eV, but what it does to this partly filled shell there needn't hold in HSE06.", "The remaining notes are on the crystal's structure and ground state.", "The magnetic order is undecided, since the lowest states are too close to rank with confidence."]}, "run_times": {"this_property": ["HSE06 single point with band energies (18 atoms, 32 k-points, bands at 1 k-point, spin-polarised): 62 s on 16 vCPUs (Intel Xeon)."]}}